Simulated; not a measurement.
{"formula": "La2CeAu2Zn2Si4", "space_group": "Immm", "property": "magnetic ground state among collinear orders", "method": {"name": "r²SCAN", "program": "dft", "known_error": "On compounds of Ce, Yb and the actinides in our tests, it told rightly whether a magnet has a net moment or is an antiferromagnet in 29 of 41, and gave moments to 30 of 43 that have no magnetic order. Its competing phases and elements may have used any of our builds. Put on one zero, their energies agreed within 0.13 meV per atom in nine of ten, but about one magnetic run in fifty ended in another state."}, "notes": ["The moments are spins alone, and a site's is that within a sphere whose radius is about 0.4 of its atom's shortest bond.", "The values with spin–orbit coupling rest on a further run, with no atom moved and the spins started along c. All the others leave it out. A small change in Ce's spin doesn't show that the coupling matters little.", "The polarisation is averaged over about 0.1 eV.", "r²SCAN leaves the 4f electron of trivalent Ce at the Fermi level, which can make an insulator a metal. A partly filled 4f shell has several states in r²SCAN, and a calculation can end in one that is up to 0.1 eV per atom above the lowest.", "r²SCAN can give a metal moments that are too large, or that the real one lacks, and can choose the wrong order.", "The moment on Ce is the spin alone, without the orbital moment, which opposes the spin and is usually larger."], "caution": "Some of these results are doubtful; see the notes after them.", "structure": {"cell": {"a": 4.277, "b": 4.295, "c": 25.04}, "sites": [["La", "4i", 0, 0, 0.3518], ["Ce", "2b", 0, 0.5, 0.5], ["Au", "4i", 0, 0, 0.0954], ["Zn", "4j", 0.5, 0, 0.2499], ["Si", "4i", 0, 0, 0.1945], ["Si", "4j", 0.5, 0, 0.4527]], "relaxed_in": "r²SCAN", "starting_structure": "a calculated one from the Open Quantum Materials Database"}, "values": {"magnetic_order": "ferromagnetic", "kind_of_order_is_decided_in_this_method": false, "net_moment_μB_per_formula_unit": 1.13, "magnetisation_T": 0.057, "site_moments_μB": {"Ce": 0.96}, "spin_polarisation_at_fermi_level_percent": 5, "with_spin_orbit": {"sizes_of_spin_moments_μB": {"Ce": 0.95}, "net_spin_moment_μB_per_formula_unit": 1.12}, "without_it_on_the_same_k_points": {"sizes_of_spin_moments_μB": {"Ce": 0.96}, "net_spin_moment_μB_per_formula_unit": 1.11}, "list_of_orders_from_another_structure_or_filling": [{"order": "spins opposed in none of the Ce–Ce pairs at 4.27 Å, all at 4.29 Å and half at 12.90 Å", "energy_meV_per_magnetic_atom": -89}, {"order": "spins opposed in all of the Ce–Ce pairs at 4.27 Å, none at 4.29 Å and half at 12.90 Å", "energy_meV_per_magnetic_atom": -83}, {"order": "spins opposed in none of the Ce–Ce pairs at 4.27 Å, none at 4.29 Å and all at 12.90 Å", "energy_meV_per_magnetic_atom": -44}, {"order": "parallel spins with another filling of the orbitals", "energy_meV_per_magnetic_atom": -28}, {"order": "parallel spins", "energy_meV_per_magnetic_atom": 0}]}, "ground_state": {"method": "r²SCAN", "program": "dft", "energy_above_hull_meV_per_atom": 1}, "notes_on_the_results": {"notes": ["By their coarse meshes of k-points, the list's energies can be several meV off.", "The magnetic order is undecided, since the lowest states are too close to rank with confidence. One of them has opposed spins and no net moment, and the values are for another.", "This is the lowest state found from six collinear starts. The list's distances and energies, per Ce, are from rougher runs with fewer k-points, on the structure to which parallel spins first relaxed. With the two compared states relaxed and with the full k-points, the best other state lies 0.2 meV per Ce higher. The list leaves out the state without moments, which lies at +223.", "Parallel spins gain 94 meV per Ce by a distortion that changes the crystal's symmetry, to which an opposed order led, and the comparison allows for that. Much of that gain may come from another filling of the f orbitals, and not from the atoms' moves.", "The list is from before parallel spins gained 94 meV per Ce, so its differences hold much of that gain, and aren't couplings of the spins."]}}